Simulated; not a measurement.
{"material": "amorphous SiO₂/largely crystalline HfO₂ with an oxide layer of 75% Y and 25% Ge", "family": "dipole layers between amorphous silica and largely crystalline hafnia", "design": {"dopant": "Y", "codopant": "Ge", "share": 25}, "added_cations_1e14_per_cm2": {"Ge": 1.81, "Y": 5.44}, "method": "Learned potentials made this structure. NEP89 quenched the two films, and PET-MAD relaxed them, and then, with every mass set to 25 u, melted the middle of the stack at 5000 K, held it at 3200 K for 4.5 ps, cooled it to 1400 K in 9 ps and then to 100 K, and relaxed it. r²SCAN at 500 eV (PAW, Γ point, dipole correction) then relaxed it for up to 12 steps, towards 0.12 eV/Å. Atoms tagged 0 stayed where the potentials put them, and those tagged 2 moved as one body. The undoped stacks' and crystalline oxides' values were calculated beforehand in the DFT code, with the same PAW files. A threshold shift is the vacuum step of a blank, which is the same stack with a layer of HfO₂, less this stack's.", "check_against_measurements": "This method missed its check: for six elements, differences between mean shifts were 0.32 V off, where 0.25 was allowed and predicting no change gives 0.44. That supports a large change's direction, and not its size. The other quantities are unchecked. No measured shift was compared for Ge. Measured with Y alone, in other stacks: −0.14 V for 0.1 nm of its oxide, and −0.22 V for 0.7 nm (Zheng et al., IEEE Transactions on Electron Devices, 2022).", "limits": "There is no silicon channel, gate metal or fixed charge, and the layer was put at the interface by hand. The potentials have no explicit long-range electrostatics. PET-MAD's energies favour large dipoles more than r²SCAN's do, so it probably exaggerates differences between layers. The slab's free faces can set its gap. The melt's height is fixed by an assumed volume for each oxide, which the added thickness mostly repeats.", "note": "This is one small glass. Its step scatters from glass to glass by 0.6 to 1.2 V, depending on the layer, so only the mean of many is a prediction. A state's shares are as the DFT code divides it among the atoms, and another division would give other shares.", "zero_of_the_shifts": "The blank only adds HfO₂ to HfO₂, which should shift nothing, yet its vacuum step lies 0.26 ± 0.05 V from that of the stack with no layer, for an unknown cause. So the zero of these shifts is unsure by about that much, and those from the blank were mostly more negative than the measured ones.", "threshold_shift_of_all_cells_V": {"mean": -0.322, "standard_error": 0.075, "cells": 128, "mean_from_the_stack_with_no_layer": -0.057}, "r2SCAN": {"vacuum_step_hafnia_less_silica_eV": -2.195, "slab_gap_eV": 3.924, "highest_filled_state_shares": {"Si": 0.0, "O": 0.94, "Hf": 0.05, "Ge": 0.0, "Y": 0.01}, "lowest_empty_state_shares": {"Si": 0.01, "O": 0.48, "Hf": 0.45, "Ge": 0.02, "Y": 0.04}, "threshold_shift_V": 0.501, "largest_force_left_eV_per_angstrom": 0.087, "dopants": {"Ge": {"effective_coordination_number": 3.84, "oxygen_bond_angstrom": 1.752, "share_of_its_oxygens_on_Si": 0.38, "share_of_its_oxygens_on_Hf": 0.38}, "Y": {"effective_coordination_number": 4.84, "oxygen_bond_angstrom": 2.252, "share_of_its_oxygens_on_Si": 0.44, "share_of_its_oxygens_on_Hf": 0.48}}, "Si_O_Si_bridges": 41, "oxygens_on_one_Si": 14, "O_O_bonds": 0}, "structure_from_the_learned_potentials": {"cell_angstrom": [10.5, 10.5, 29.0], "elements": "Si O O O O O Si O O O O O Si Si O Si O O O Si O O O Si O Si Si Si O O Si Si O Si Si Si O O O Si Si O Si O O Si O O O O O Si O Si O O O O Si O Si O Si O O O O O O O O O O O O O O O Hf Hf O O O O O Hf Hf Hf Hf O O O O O O O Hf O Hf Hf O Hf O Hf Hf O O O O O Hf O O O O O O Hf O O O Hf O O Hf Hf O Hf O O Hf O Hf Hf O Hf O O O O O O Hf Hf Ge O O O O Y Y Y O O O O O O O Y O O Ge Y Y", "tags": "110111110011111110000100100001110110001000001000001010101010001011100111111222121221212111212211212222212221112112122112121111122212212211122211111111111111111111111", "positions_angstrom": [[10.001, 2.704, 11.457], [0.404, 6.341, 12.842], [5.498, 1.942, 7.669], [5.113, 6.177, 10.891], [8.608, 10.478, 14.418], [3.611, 7.923, 9.728], [2.475, 6.832, 9.347], [8.102, 6.384, 11.602], [8.62, 5.064, 6.57], [3.021, 6.167, 7.876], [3.476, 3.15, 14.284], [8.941, 1.696, 12.262], [5.059, 7.752, 10.414], [8.958, 0.18, 12.757], [4.393, 3.438, 11.338], [1.932, 6.501, 12.324], [6.815, 4.225, 10.908], [2.45, 4.68, 5.667], [6.457, 4.384, 7.898], [3.416, 8.642, 6.13], [3.221, 0.674, 7.309], [8.263, 5.718, 9.119], [1.993, 8.897, 6.926], [6.089, 3.212, 6.847], [6.306, 5.25, 20.348], [8.752, 9.887, 7.192], [2.376, 6.126, 6.361], [6.188, 8.374, 7.681], [5.011, 3.895, 5.844], [3.888, 1.464, 9.734], [4.162, 1.8, 11.296], [6.049, 10.05, 12.264], [9.232, 0.253, 5.892], [8.158, 5.122, 10.629], [8.856, 3.847, 16.493], [0.744, 7.982, 7.453], [3.233, 3.182, 7.662], [9.786, 8.64, 7.364], [1.066, 7.575, 8.985], [7.53, 5.58, 7.685], [8.826, 3.444, 6.471], [0.48, 1.343, 7.51], [0.002, 1.269, 5.95], [3.533, 9.895, 5.1], [2.155, 6.02, 10.724], [3.462, 3.5, 6.063], [7.404, 2.807, 5.999], [4.726, 8.61, 7.064], [8.807, 0.345, 8.511], [3.287, 2.171, 5.156], [5.424, 4.859, 13.195], [3.953, 1.818, 8.211], [2.948, 1.202, 12.102], [2.821, 0.724, 5.703], [9.836, 2.641, 16.083], [9.991, 2.781, 5.543], [7.685, 9.86, 12.068], [9.069, 2.975, 8.013], [5.417, 4.692, 11.524], [6.768, 6.92, 7.263], [9.789, 1.638, 8.57], [0.836, 6.633, 6.523], [3.994, 4.702, 14.034], [7.237, 9.408, 7.018], [5.281, 8.772, 11.648], [10.357, 1.878, 10.069], [0.62, 3.025, 12.537], [3.229, 7.18, 5.449], [1.272, 0.677, 5.189], [9.341, 4.081, 10.942], [5.542, 0.983, 11.724], [6.129, 8.294, 9.303], [9.11, 5.318, 15.79], [8.881, 4.087, 18.149], [1.143, 10.446, 17.744], [10.097, 5.439, 23.851], [2.04, 5.445, 23.89], [7.608, 3.697, 22.082], [2.521, 1.887, 18.298], [0.892, 0.19, 23.471], [10.399, 8.59, 15.67], [10.134, 3.689, 21.893], [2.041, 8.939, 23.89], [3.659, 0.191, 18.31], [4.841, 5.451, 23.832], [10.142, 0.2, 19.628], [3.472, 8.944, 22.355], [10.118, 3.704, 19.803], [4.934, 7.008, 19.797], [3.92, 8.941, 20.208], [4.843, 1.95, 23.833], [0.846, 2.114, 19.316], [10.134, 7.191, 21.894], [4.883, 7.196, 21.873], [7.291, 3.582, 16.199], [5.973, 2.174, 19.156], [8.725, 5.447, 22.378], [9.351, 7.093, 18.192], [8.724, 1.947, 22.378], [0.892, 7.192, 23.472], [7.61, 7.199, 22.082], [6.133, 0.199, 23.465], [4.842, 8.948, 23.829], [2.53, 8.955, 18.546], [0.893, 3.691, 23.472], [2.354, 0.191, 22.072], [4.882, 3.694, 21.877], [5.529, 5.212, 18.108], [9.037, 1.869, 20.243], [6.51, 10.153, 18.852], [6.134, 3.698, 23.465], [5.133, 1.729, 16.246], [9.051, 0.118, 17.828], [7.282, 5.449, 23.895], [3.644, 1.974, 20.238], [2.356, 3.694, 22.075], [10.097, 8.947, 23.85], [10.377, 0.056, 16.087], [2.295, 2.18, 16.328], [2.043, 1.94, 23.89], [7.187, 7.02, 17.072], [6.134, 7.199, 23.462], [7.052, 9.711, 16.448], [3.93, 7.526, 18.096], [7.464, 5.73, 18.776], [0.03, 6.741, 16.45], [1.088, 8.924, 19.938], [3.473, 1.944, 22.358], [7.284, 1.95, 23.9], [7.606, 0.2, 22.083], [4.911, 3.849, 19.701], [7.281, 8.95, 23.896], [3.472, 5.446, 22.358], [5.004, 0.407, 19.819], [2.353, 7.194, 22.071], [8.724, 8.95, 22.376], [8.982, 9.063, 20.049], [1.39, 7.309, 17.876], [3.659, 5.505, 20.235], [4.881, 0.197, 21.877], [10.101, 1.941, 23.846], [10.132, 0.187, 21.891], [0.097, 7.035, 19.786], [7.796, 8.77, 18.183], [7.224, 9.314, 14.791], [3.308, 0.076, 14.74], [10.213, 9.718, 12.458], [7.637, 7.669, 14.354], [2.796, 5.388, 13.217], [6.666, 5.759, 15.477], [9.27, 7.634, 12.72], [3.129, 5.579, 17.322], [4.4, 5.433, 15.428], [5.884, 9.949, 13.888], [6.834, 7.568, 19.489], [1.345, 5.324, 15.988], [0.708, 0.875, 14.562], [3.391, 3.658, 18.286], [2.392, 8.018, 12.574], [6.885, 1.437, 17.285], [0.902, 5.226, 19.513], [8.987, 5.518, 20.28], [3.701, 1.614, 15.333], [1.032, 3.191, 14.596], [1.98, 10.107, 13.086]]}, "structure_after_r2SCAN": {"cell_angstrom": [10.5, 10.5, 29.0], "elements": "Si O O O O O Si O O O O O Si Si O Si O O O Si O O O Si O Si Si Si O O Si Si O Si Si Si O O O Si Si O Si O O Si O O O O O Si O Si O O O O Si O Si O Si O O O O O O O O O O O O O O O Hf Hf O O O O O Hf Hf Hf Hf O O O O O O O Hf O Hf Hf O Hf O Hf Hf O O O O O Hf O O O O O O Hf O O O Hf O O Hf Hf O Hf O O Hf O Hf Hf O Hf O O O O O O Hf Hf Ge O O O O Y Y Y O O O O O O O Y O O Ge Y Y", "tags": "110111110011111110000100100001110110001000001000001010101010001011100111111222121221212111212211212222212221112112122112121111122212212211122211111111111111111111111", "positions_angstrom": [[10.141, 2.821, 11.364], [0.496, 6.378, 12.906], [5.498, 1.942, 7.669], [5.206, 6.263, 10.851], [8.73, 10.646, 14.286], [3.636, 7.967, 9.718], [2.504, 6.862, 9.333], [8.292, 6.494, 11.566], [8.62, 5.064, 6.57], [3.021, 6.167, 7.876], [3.643, 3.245, 14.16], [9.065, 1.88, 12.225], [5.094, 7.834, 10.394], [9.088, 0.339, 12.632], [4.531, 3.531, 11.23], [1.998, 6.551, 12.309], [6.971, 4.33, 10.905], [2.45, 4.68, 5.667], [6.457, 4.384, 7.898], [3.416, 8.642, 6.13], [3.221, 0.674, 7.309], [8.308, 5.793, 9.079], [1.993, 8.897, 6.926], [6.089, 3.212, 6.847], [6.379, 5.498, 20.142], [8.752, 9.887, 7.192], [2.376, 6.126, 6.361], [6.188, 8.374, 7.681], [5.011, 3.895, 5.844], [3.821, 1.507, 9.738], [4.302, 1.899, 11.231], [6.183, 10.195, 12.09], [9.232, 0.253, 5.892], [8.3, 5.23, 10.593], [8.957, 4.098, 16.257], [0.744, 7.982, 7.453], [3.233, 3.182, 7.662], [9.786, 8.64, 7.364], [1.086, 7.596, 8.99], [7.53, 5.58, 7.685], [8.826, 3.444, 6.471], [0.48, 1.343, 7.51], [0.002, 1.269, 5.95], [3.533, 9.895, 5.1], [2.2, 6.06, 10.721], [3.462, 3.5, 6.063], [7.404, 2.807, 5.999], [4.726, 8.61, 7.064], [8.807, 0.345, 8.511], [3.287, 2.171, 5.156], [5.548, 4.968, 13.111], [3.953, 1.818, 8.211], [3.222, 1.289, 12.206], [2.821, 0.724, 5.703], [9.946, 2.904, 15.846], [9.991, 2.781, 5.543], [7.823, 10.01, 11.928], [9.069, 2.975, 8.013], [5.547, 4.78, 11.45], [6.768, 6.92, 7.263], [9.789, 1.638, 8.57], [0.836, 6.633, 6.523], [4.13, 4.793, 13.953], [7.237, 9.408, 7.018], [5.362, 8.886, 11.602], [10.41, 1.896, 10.036], [0.828, 3.141, 12.356], [3.229, 7.18, 5.449], [1.272, 0.677, 5.189], [9.505, 4.201, 10.839], [5.736, 1.107, 11.461], [6.168, 8.357, 9.294], [9.21, 5.576, 15.572], [8.965, 4.332, 17.913], [1.197, 10.688, 17.576], [10.159, 5.699, 23.62], [2.102, 5.705, 23.659], [7.67, 3.957, 21.851], [2.588, 2.139, 18.112], [0.954, 0.449, 23.24], [10.584, 8.792, 15.398], [10.197, 3.948, 21.662], [2.104, 9.198, 23.659], [3.738, 0.447, 18.092], [4.904, 5.711, 23.601], [10.212, 0.461, 19.387], [3.535, 9.203, 22.125], [10.188, 3.972, 19.576], [5.009, 7.264, 19.573], [3.991, 9.2, 19.989], [4.906, 2.21, 23.603], [0.895, 2.378, 19.09], [10.196, 7.451, 21.663], [4.945, 7.455, 21.642], [7.388, 3.835, 15.975], [6.037, 2.43, 18.931], [8.787, 5.706, 22.147], [9.432, 7.354, 17.94], [8.787, 2.206, 22.147], [0.955, 7.451, 23.242], [7.672, 7.458, 21.852], [6.195, 0.459, 23.234], [4.904, 9.208, 23.599], [2.61, 9.212, 18.335], [0.956, 3.95, 23.242], [2.416, 0.451, 21.841], [4.944, 3.954, 21.646], [5.577, 5.474, 17.927], [9.094, 2.121, 20.009], [6.616, 10.413, 18.67], [6.197, 3.958, 23.234], [5.284, 1.875, 16.028], [9.125, 0.36, 17.584], [7.344, 5.708, 23.664], [3.711, 2.225, 20.02], [2.419, 3.954, 21.844], [10.16, 9.207, 23.619], [10.483, 0.253, 15.875], [2.405, 2.341, 16.144], [2.106, 2.2, 23.659], [7.242, 7.232, 16.858], [6.197, 7.458, 23.231], [7.099, 9.924, 16.27], [4.023, 7.805, 17.873], [7.527, 5.961, 18.555], [0.156, 6.963, 16.228], [1.176, 9.178, 19.742], [3.536, 2.203, 22.127], [7.347, 2.21, 23.669], [7.669, 0.46, 21.853], [4.978, 4.098, 19.487], [7.344, 9.21, 23.665], [3.535, 5.706, 22.127], [5.082, 0.657, 19.584], [2.416, 7.454, 21.84], [8.787, 9.209, 22.145], [9.073, 9.298, 19.811], [1.467, 7.561, 17.687], [3.722, 5.766, 20.001], [4.943, 0.456, 21.646], [10.164, 2.2, 23.615], [10.195, 0.447, 21.66], [0.161, 7.312, 19.554], [7.864, 8.992, 17.971], [7.308, 9.53, 14.625], [3.362, 0.104, 14.771], [10.344, 9.878, 12.329], [7.72, 7.893, 14.172], [2.891, 5.443, 13.166], [6.769, 5.98, 15.236], [9.452, 7.785, 12.647], [3.226, 5.836, 17.16], [4.52, 5.582, 15.307], [6.0, 10.218, 13.714], [6.91, 7.802, 19.268], [1.456, 5.524, 15.846], [0.823, 1.079, 14.376], [3.461, 3.896, 18.076], [2.431, 8.079, 12.533], [7.023, 1.685, 17.103], [0.958, 5.487, 19.304], [9.044, 5.776, 20.049], [3.811, 1.696, 15.195], [1.197, 3.408, 14.408], [2.11, 10.197, 13.034]]}, "run_times": ["melt and quench of 2 cells with the learned potential PET-MAD, 64 runs (165 atoms): 2,286 to 6,324 s each on 4 vCPUs (AMD EPYC, Intel Xeon).", "r²SCAN relaxation, 128 runs (165 atoms): 93 to 1,275 s each on 16 vCPUs (AMD EPYC, Intel Xeon).", "HSE06 single point, 4 runs (165 atoms): 415 to 929 s each on 16 vCPUs (AMD EPYC, Intel Xeon)."]}